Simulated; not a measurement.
{"material": "amorphous Si₃₅Ge₂₉Se₃₆", "nominal_atomic_percent": {"Ge": 29.0, "Se": 36.0, "Si": 35.0}, "how_its_cells_were_made": "A learned potential (a NEP) cooled 6 melts of about 100 atoms (starting temperature 1200 K) at 0.7 K/ps, under 0.3 GPa, and another, PET-MAD, annealed them. VASP, in r²SCAN+rVV10 without spin, then relaxed each glass's atoms and volume at 0 K. The melts were cooled under a load, which was chosen to bring six trial glasses near their measured densities. So fast a quench leaves more disorder than a real glass has, and the composition may really crystallise or unmix.", "cell": "Number 6 of 6. One cell's values scatter about the glass's.", "atoms_in_the_cell": {"Ge": 29, "Se": 36, "Si": 35}, "structure": {"method": "A learned potential's quench, last relaxed in r²SCAN+rVV10 by our DFT code.", "cubic_cell_side_angstrom": 13.538, "positions_angstrom": {"Ge": [[9.47, 2.56, 8.5], [4.22, 10.87, 7.68], [12.35, 0.79, 9.98], [12.1, 4.88, 10.56], [7.78, 0.94, 11.4], [1.91, 6.54, 3.54], [9.98, 5.65, 3.5], [1.8, 10.41, 4.29], [10.86, 2.29, 6.4], [2.07, 10.82, 11.23], [8.52, 4.17, 13.48], [2.14, 10.13, 8.77], [8.93, 9.5, 0.17], [3.75, 6.53, 5.3], [4.71, 12.28, 11.35], [12.06, 8.68, 10.83], [10.89, 2.74, 10.55], [8.65, 0.35, 9.23], [0.27, 12.95, 11.48], [11.63, 12.49, 12.63], [5.6, 8.06, 11.42], [10.87, 9.72, 1.76], [10.78, 10.92, 11.0], [0.79, 9.01, 0.71], [6.28, 2.64, 10.54], [6.88, 12.53, 12.53], [2.27, 6.69, 7.38], [8.46, 10.79, 11.66], [10.01, 0.37, 0.37]], "Se": [[11.48, 12.36, 5.57], [10.47, 8.97, 7.48], [7.22, 9.48, 9.96], [1.85, 2.92, 10.74], [10.56, 4.66, 1.33], [4.49, 8.85, 2.66], [8.28, 6.08, 9.76], [0.9, 4.75, 7.67], [8.45, 11.27, 4.54], [10.74, 12.59, 9.15], [13.29, 3.56, 3.77], [1.77, 0.51, 3.6], [7.64, 7.45, 13.33], [5.13, 12.24, 3.35], [4.33, 9.99, 12.32], [3.36, 6.56, 13.37], [3.66, 13.04, 6.75], [3.03, 0.64, 0.02], [3.27, 2.99, 6.01], [8.69, 7.61, 3.93], [13.08, 2.45, 0.17], [0.14, 11.56, 8.47], [7.28, 12.48, 7.9], [11.03, 4.95, 6.6], [0.87, 11.36, 1.21], [6.94, 9.93, 1.4], [8.47, 3.86, 3.91], [5.24, 3.86, 12.35], [6.81, 1.46, 5.61], [5.47, 9.56, 6.17], [3.51, 6.94, 9.61], [5.3, 5.03, 2.66], [11.4, 0.08, 2.32], [13.0, 1.48, 7.63], [6.24, 4.7, 7.32], [4.79, 1.64, 8.97]], "Si": [[1.19, 1.48, 12.42], [5.32, 2.63, 6.95], [3.53, 3.53, 2.23], [4.48, 2.35, 0.44], [2.02, 6.89, 11.41], [7.59, 4.0, 9.04], [12.49, 7.98, 1.88], [0.1, 9.23, 5.47], [12.08, 6.18, 0.41], [12.32, 8.06, 8.52], [9.91, 9.6, 3.93], [13.3, 7.4, 4.04], [7.16, 3.8, 2.0], [0.72, 8.86, 11.84], [7.26, 11.76, 2.66], [1.4, 4.59, 2.34], [6.39, 1.62, 1.69], [8.87, 6.05, 12.0], [1.88, 12.54, 5.4], [11.48, 10.03, 5.69], [13.46, 12.85, 6.64], [0.82, 4.84, 11.49], [3.47, 1.95, 3.98], [5.9, 11.39, 9.39], [12.13, 11.71, 1.24], [12.48, 5.7, 8.34], [0.83, 8.55, 7.57], [9.51, 2.2, 12.47], [5.54, 0.91, 3.78], [11.13, 6.66, 11.87], [3.63, 8.92, 4.89], [2.68, 7.88, 1.69], [7.78, 13.37, 1.05], [0.34, 4.63, 0.23], [12.16, 5.41, 4.56]]}}, "density": {"method": "The volume that VASP's r²SCAN+rVV10 gave after the learned potential's quench.", "known_error": "It was about 4% under the measured density in 32 chalcogenide glasses and films.", "g_per_cm3": 3.97}, "thermal_conductivity": {"method": "Calculated by the harmonic theory of Allen and Feldman, in r²SCAN+rVV10 without spin, by our plane-wave PAW DFT code. That relaxed the cell's atoms again at its volume, to 0.003 eV/Å, and found its force constants by perturbation theory, at 300 eV and Γ. They were interpolated to 4×4×4 wavevectors, with the long-ranged forces of the Born charges. A mode's diffusivity sums its couplings to the others by the heat flux, and we gave that sum's delta function a Gaussian's standard deviation of 0.59 meV, which is four spacings of the lower half of the modes. The modes have Bose–Einstein statistics, and the structure is frozen at every temperature. Anharmonicity, the long free paths of sound waves, any electrons' heat and a film's interfaces are left out.", "known_error": "It usually reads low, and it failed its check on changes. For about 35 chalcogenide glasses and films at room temperature, it gave a median of about 0.75 of the measured value, and 0.6 to 1.15 for eight in ten. Most bulk selenides read about 0.7, as did Ge₂Sb₂Te₅, the best-measured film, while one laboratory's films and two Te-rich glasses mostly read high. It followed the changes among bulk Ge–Ga–Se glasses, but among like tellurides it did worse than assuming none. Other temperatures are unchecked, and many such glasses soften or crystallise below 600 K.", "at_300_k_w_per_m_k": 0.238, "along_x_y_and_z_at_300_k_w_per_m_k": [0.231, 0.24, 0.244], "by_temperature_w_per_m_k": {"100 K": 0.197, "150 K": 0.219, "200 K": 0.229, "250 K": 0.235, "300 K": 0.238, "400 K": 0.242, "500 K": 0.244, "600 K": 0.245}}, "dielectric_response": {"method": "Perturbation theory in r²SCAN+rVV10 by our DFT code, on one shifted k-point, with the ions' part from the harmonic modes at Γ. One soft mode can dominate that part in a cell.", "known_error": "These weren't checked against measurements, and defect levels in a quenched cell's gap can inflate them. In 99 chalcogenide cells the electronic constant was a median 6% above that of a method in VASP, and the static one 9%. In this cell, the program warned that the k-points may be too few for this response.", "electronic_dielectric_constant": 12.9, "static_dielectric_constant": 16.7, "mean_born_charges_e": {"Ge": 0.81, "Se": -1.67, "Si": 1.05}}, "run_times": ["r²SCAN+rVV10 relaxation, perturbation theory with a field and Allen–Feldman sums in our DFT code (100 atoms): 605 s on 16 vCPUs (AMD EPYC)."]}